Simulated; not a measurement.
{"formula": "TlAtO3", "space_group": "R3m", "property": "refractive index and optical absorption", "method": {"name": "r²SCAN with spin–orbit coupling, by independent particles, with the shift that would give HSE06's gap without the coupling, and without excitons, local fields or phonons", "program": "dft", "known_error": "In our tests it missed 15 measured gaps of compounds of Tl, Pb or Bi by 0.4 eV on average, mostly too low, and eight refractive indices were 4% too high."}, "notes": ["Each transition is smeared by 0.1 eV, which limits how well an onset is placed.", "In our tests on five halides of Tl or Pb, HSE06's gap with the coupling was 0.4 to 1.0 eV narrower than the measured one.", "The remaining notes are on the crystal's structure and ground state.", "Nearly all the compounds of At from which the hull is built are copies of like elements' compounds, so a missing competing phase is likelier than usual.", "Spin–orbit coupling, left out unless a result names it, is strong in At. In our r²SCAN tests it raised four astatides' formation energies by 0.2 eV per At atom, lowered KAtF₄'s by as much, and narrowed the astatides' gaps by up to 0.9 eV.", "The gap in r²SCAN is typically 20 to 30% too narrow, by our tests.", "With spin–orbit coupling a gap in r²SCAN is usually too narrow, so it needn't be nearer the real one than the gap without."], "caution": "Some of these results are doubtful; see the notes after them.", "values": {"refractive_index_at_long_wavelengths": 2.61, "electronic_permittivity": 6.79, "refractive_index_at_589_nm": 2.75, "refractive_index_at_589_nm_by_polarisation": {"across c": 2.84, "along c": 2.57}, "birefringence_at_long_wavelengths": 0.299, "birefringence_at_589_nm": 0.266, "abbe_number": null, "onset_of_direct_absorption_at_1_per_μm_eV": 1.38, "onset_above_band_gap_eV": 0.01, "onset_of_direct_absorption_at_10_per_μm_eV": 2.71, "direct_absorption_at_589_nm_per_μm": 5.0, "efficiency_of_an_ideal_solar_cell_0.5_μm_thick_by_direct_absorption_percent": 33.1}, "structure": {"cell": {"a": 6.25, "c": 7.759}, "sites": [["Tl", "3a", 0, 0, 0], ["At", "3a", 0, 0, 0.4988], ["O", "9b", 0.1777, 0.8223, 0.2949]], "relaxed_in": "r²SCAN", "starting_structure": "a guess, made by putting other elements into another crystal's structure, with its cell estimated from like compounds, by learned potentials and a fit to DFT's volumes"}, "ground_state": {"method": "r²SCAN", "program": "dft", "energy_above_hull_meV_per_atom": 10, "magnetic_order": "none"}, "notes_on_the_results": {"notes": ["Every transition is moved up by 0.46 eV, which without the coupling would make the least direct gap 2.46 eV, as in HSE06. The coupling narrows r²SCAN's least direct gap by 1.08 eV, to 0.92 eV, which the shift makes 1.38 eV. It narrows r²SCAN's band gap by 1.09 eV, and the same change turns the 2.46 eV in HSE06 into 1.37 eV.", "The polarisations' onsets lie close together: their spread, from where one reaches 1 per μm to where all do, is 0.06 eV.", "Up to 8 eV, the mean ε₂, smoothed by 0.1 eV, has peaks of 1.7 at 1.6 eV, 7.9 at 5.2 eV and 6.9 at 6.4 eV.", "Light of 589 nm lies above the direct gap, so the index there is the real part of a complex one, which we haven't tested and which can change fast with the wavelength. The mean index rises by 0.1724 from 656 to 486 nm, for an Abbe number of 10.2, which doesn't count, since the crystal absorbs at or near those wavelengths.", "Sunlight (AM1.5G) offers 33.9 mA/cm² above the band gap of 1.37 eV, of which a film 500 nm thick on a mirror, with no reflection at its front, absorbs 33.4. With only the radiative loss of a perfect absorber with that gap, a film's efficiency would be 33.1%.", "Without the coupling, by the same functional and shift, absorption would reach 1 per μm at 2.47 eV, which is 0.01 eV above its band gap of 2.46 eV; the spread between polarisations would be 0.23 eV; the index at 589 nm would be 2.65; a film's efficiency would be 12.6%."]}, "run_times": {"this_property": ["r²SCAN single point, 2 runs (5 atoms): 6 s (108 k-points) and 15 s (500 k-points) on 4 vCPUs (Intel Xeon).", "HSE06 single point with band energies (5 atoms, 108 k-points, bands at 3 k-points): 26 s on 16 vCPUs (Intel Xeon).", "r²SCAN+SOC single point with band energies (5 atoms, 108 k-points, with a search for the band edges over many further k-points): 31 s on 16 vCPUs (Intel Xeon).", "r²SCAN+SOC single point with independent-particle optics (5 atoms, 500 k-points, 32,000-point k-mesh for the optics, 38 empty bands): 52 min on 16 vCPUs (Intel Xeon).", "r²SCAN single point with independent-particle optics (5 atoms, 500 k-points, 32,000-point k-mesh for the optics, 19 empty bands): 5.3 min on 16 vCPUs (Intel Xeon).", "r²SCAN single point with independent-particle optics (5 atoms, 196 k-points, 19 empty bands, k·p interpolation between the k-points): 2.9 min on 4 vCPUs (Intel Xeon).", "Together these used 16 vCPU-hours."]}}